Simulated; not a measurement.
{"formula": "NaFeO2", "space_group": "P4_12_12", "property": "electronic permittivity and Born charges", "method": {"name": "HSE06 perturbation theory, with the ions held, on the structure from r²SCAN+U (U = 2.5 eV on Fe), in its magnetic order", "program": "dft", "known_error": "In our tests of HSE06 on 15 magnetic insulators, beside four in which it gave no value or didn't finish, the electronic permittivity was typically 6% from the measured one, and no crystal's mean error was much over 10%, except in two compounds of Eu, whose values were 20 and 51% too high."}, "notes": ["The indices and the reflectance, at normal incidence, hold well below the gap and above the vibrations, and the polarisability is by Clausius and Mossotti's relation. A single permittivity is a mean over directions, and the single index and the reflectance follow from the mean electronic permittivity. The principal indices are listed lowest first, and the birefringence is their spread.", "Tensors have x along a and y in the plane of a and b, and a Born tensor is that of the atom at its site's listed position, with a row for each direction of the field.", "The structure's stability wasn't tested in HSE06.", "The remaining notes are on the crystal's structure and ground state.", "A real form can lie above another if it is made at high pressure or temperature. DFT can also misrank two forms, as r²SCAN puts rutile above anatase, and hcp Co above bcc.", "In our tests on oxides, the gap in r²SCAN with a U missed measured ones by 0.5 eV on average, and was about as often too wide as too narrow.", "r²SCAN+U can choose the wrong magnetic order, or give one to a crystal that really has none."], "structure": {"cell": {"a": 5.562, "c": 7.185}, "sites": [["Na", "4a", 0.198, 0.198, 0], ["Fe", "4a", 0.8141, 0.8141, 0], ["O", "8b", 0.1464, 0.7783, 0.9636]], "relaxed_in": "r²SCAN+U (U = 2.5 eV on Fe)", "starting_structure": "a calculated one from the Materials Project"}, "values": {"electronic_permittivity": 3.45, "refractive_index": 1.86, "principal_refractive_indices": [1.826, 1.873, 1.873], "birefringence": 0.046, "reflectance_below_the_gap": 0.09, "electronic_polarisability_Å3_per_formula_unit": 5.96, "electronic_permittivity_tensor": [[3.51, 0, 0], [0, 3.51, 0], [0, 0, 3.34]], "born_charges_e": [{"site": "Na", "mean": 1.07, "tensor": [[1.05, 0.04, 0.07], [0.04, 1.05, -0.07], [0, 0, 1.09]]}, {"site": "Fe", "mean": 2.88, "tensor": [[2.93, 0.12, 0.43], [0.12, 2.93, -0.43], [-0.35, 0.35, 2.78]]}, {"site": "O", "mean": -1.97, "tensor": [[-2.8, 0.35, 0.81], [0.2, -1.18, -0.11], [0.92, -0.38, -1.93]]}]}, "ground_state": {"method": "r²SCAN+U", "program": "dft", "energy_above_hull_meV_per_atom": 10, "magnetic_order": "antiferromagnetic"}, "notes_on_the_results": {"notes": ["The remaining notes are on the crystal's structure and ground state.", "The crystal lies 10 meV per atom above another structure of this formula, one from the Materials Project in space group R-3m."]}, "run_times": {"this_property": ["HSE06 single point (16 atoms, 18 k-points, spin-polarised): 52 s on 16 vCPUs (Intel Xeon).", "HSE06 DFPT permittivity and Born charges with their ground state (16 atoms, 18 k-points, further k-points of its own for the field's response, spin-polarised): 11 min on 16 vCPUs (Intel Xeon).", "Together these used 3.1 vCPU-hours."]}}